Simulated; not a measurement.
{"formula": "Rb2LiTiF6", "space_group": "Immm", "property": "lattice thermal conductivity", "of": {"temperature_K": 300}, "method": {"name": "harmonic phonons by finite displacements in r²SCAN+U", "program": "Our DFT code for the forces and phonopy 4.13 for the interpolation, with our own scripts for the force constants and sums", "known_error": "In our tests of r²SCAN, 11 of 136 crystals with a measured structure had an imaginary mode, and in 7 crystals whose lowest mode was at 20i to 73i cm⁻¹, VASP's lay within 9 cm⁻¹ of it."}, "notes": ["Wavevectors q are in the reciprocal axes of the conventional cell.", "The remaining notes are on the crystal's structure and ground state.", "In our tests on five chlorides and bromides, the gap in r²SCAN with a U was up to 1.5 eV too narrow. We have tested no fluoride, whose gap may be several eV too narrow.", "r²SCAN+U can choose the wrong magnetic order, or give one to a crystal that really has none.", "A U can give moments to a compound with one d electron that really has none, as it does the metal SrVO₃, and VO₂, whose ions really pair.", "With a U, an order of the d orbitals can distort a crystal far more than it really does."], "caution": "Some of these results are doubtful; see the notes after them.", "values": {"conductivity_W_per_m_K": null}, "structure": {"cell": {"a": 5.781, "b": 5.873, "c": 8.274}, "sites": [["Rb", "4i", 0, 0, 0.2517], ["Li", "2b", 0, 0.5, 0.5], ["Ti", "2d", 0.5, 0, 0.5], ["F", "4j", 0.5, 0, 0.2559], ["F", "8n", 0.237, 0.2573, 0]], "relaxed_in": "r²SCAN+U (U = 1.4 eV on Ti)", "starting_structure": "a calculated one from the Materials Project"}, "ground_state": {"method": "r²SCAN+U", "program": "our DFT code", "energy_above_hull_meV_per_atom": 0, "magnetic_order": "ferromagnetic", "kind_of_order_is_decided_in_this_method": false}, "notes_on_the_results": {"notes": ["No conductivity was calculated, since the Boltzmann equation needs every phonon to be real.", "There are imaginary modes at 4 of the 5 wavevectors that were calculated. The lowest calculated mode is 223i cm⁻¹ at q = (0, 1/2, 1/2). It has 69% of its kinetic energy on F and 31% on Li. Li moves furthest. So the crystal would distort at 0 K, unless zero-point motion prevents it. Heat can make such a structure stable, which harmonic phonons can't show.", "Its d or f orbitals are ordered, and how its modes split depends on which of their states the search found.", "The remaining notes are on the crystal's structure and ground state.", "The crystal's structure is within 0.1 Å of space group Fm-3m.", "The crystal's relaxation began in space group Fm-3m with 10 atoms in the primitive cell, and didn't keep that symmetry.", "The magnetic order is undecided, since the lowest states are too close to rank with confidence.", "The gap depends on the order: in r²SCAN+U and on the same k-points, another state, with opposed spins and no net moment, has a gap that is 0.07 eV wider."]}, "run_times": {"this_property": ["Our DFT code, r²SCAN+U single point (10 atoms, 6×6×6 k-mesh, spin-polarised): 36 s on 4 vCPUs (Intel Xeon).", "Our DFT code, r²SCAN+U single point, 48 runs (spin-polarised): from 18 s (10 atoms, 6×6×6 k-mesh) to 2.2 min (20 atoms, 108 k-points) on 16 vCPUs, summing to 56 min.", "Our DFT code, PBEsol+U single point, 4 runs (10 atoms, spin-polarised): from 7 s (48 k-points, light settings) to 12 s (4×4×4 k-mesh) on 4 vCPUs (Intel Xeon), summing to 35 s.", "Our DFT code, PBEsol+U search for the lowest filling of the orbitals, 2 runs (10 atoms, 16 k-points, spin-polarised, light settings): 4 to 24 s each on 4 vCPUs (Intel Xeon).", "Our DFT code, PBEsol+U relaxation (10 atoms, 4×4×4 k-mesh, spin-polarised, 7 steps): 23 s on 4 vCPUs (Intel Xeon).", "Our DFT code, PBEsol+U relaxation (10 atoms, 300 k-points, spin-polarised, 2 steps): 10 s on 16 vCPUs (Intel Xeon).", "Our DFT code, PBEsol+U single point with band energies (10 atoms, 300 k-points, bands at 92 k-points, spin-polarised): 10 s on 16 vCPUs (Intel Xeon).", "Our DFT code, PBEsol+U single point with band energies, 2 runs (10 atoms, 300 k-points, spin-polarised): 18 s (bands at 8 k-points) and 19 s (bands at 23 k-points) on 4 vCPUs (Intel Xeon).", "Our DFT code, PBEsol+U DFPT permittivity and Born charges with their ground state (10 atoms, 4×4×4 k-mesh, further k-points of its own for the field's response, spin-polarised): 28 s on 16 vCPUs (Intel Xeon).", "phonopy, phonon spectrum and thermal properties from given force constants (10 atoms): 4 s on 4 vCPUs (AMD EPYC).", "phonopy, phonon density of states from given force constants (10 atoms): 3 s on 4 vCPUs (AMD EPYC).", "Together these used 15 vCPU-hours."]}}